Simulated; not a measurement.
{"material": "amorphous HfTiO₄ on InGaAs₂", "family": "amorphous insulators on silicon, germanium and other cubic channels", "design": {"channel": "InGaAs2", "host": "Ti", "guest": "Hf", "share": 0.5, "nitrogen": 0}, "what": "one periodic stack of amorphous HfTiO₄ and InGaAs₂(001), with two interfaces", "formula": "Ga24Hf23In24Ti23As40O104", "method": "A stack is periodic, with two abrupt interfaces on InGaAs₂(001), and has no native oxide, interlayer, hydrogen or fixed charge. Both of the channel's faces end in Ga and In. The insulator has just enough extra anions to take the electrons of the faces' cut bonds. The channel is an unstrained, ordered cell of eight atoms, and not a random alloy. The insulator was melted and quenched between the faces by the learned potential PET-MAD, with every mass set to 25 u, under restraints that keep the channel whole, its back bonds free of anions, the anions apart and the film unpolarised. Then r²SCAN relaxed it for up to about eight steps at one k-point, with the channel's inner planes held, and lined up the two sides by the potentials at their atoms. The insulator's edges are medians over 6 cells of the glass alone, which PET-MAD quenched and r²SCAN relaxed. They are from PBE0 with 1/ε∞ of exact exchange, in one snapshot of PET-MAD's zero-point and 300 K vibrations. The channel's edges are HSE06's at r²SCAN's lattice, with the valence edge raised as spin–orbit coupling raises r²SCAN's. The code is our DFT code, but for the channel's lattice and spin–orbit shift and the glass's ε∞, which are VASP's.", "check_against_measurements": {"summary": "This method failed its check, against internal photoemission from one group on 12 channels and photoemission from seven groups on silicon. Between channels, a change in the insulator's conduction edge over the channel's valence edge was 0.68 eV off (root mean square), where 0.5 was allowed and predicting no change gives 0.70. A change of insulator was 0.69 eV off for electrons, against 0.64, and 0.87 for holes, against 0.92. Without silica, both were about twice as far off as predicting no change. Against internal photoemission, the conduction edges of insulators other than silica lay 0.5 eV too low on silicon, on average, and 0.5 eV too high on germanium. Barriers for holes were 0.7 eV too high on average, and Al₂O₃'s and HfO₂'s on silicon 0.9 to 2.3 eV too high. Nine of the alloy channels weren't compared, SiGe among them. The channel's gap, which the barrier for electrons subtracts, is unchecked, as are the density, the permittivity and the bonds.", "properties": {}}, "caveats": ["The potential feels no long-range field, and it sets where the ions near the interface end up, and so the interface's dipole. Melting eight pairs again in r²SCAN moved their mean barriers by up to 0.7 eV, and the standard errors leave that out.", "A stack has a gap if r²SCAN gives it over 0.3 eV at its one k-point. The others are averaged in, and the mean is unsound if they are the majority.", "By our own rule, a cell is partly crystallised if its cations' strongest Bragg peak is over half a perfect crystal's. Glassy ones have 0.15 to 0.4 of it, and some lie between.", "The hybrid's gaps of these glasses can miss those of real films by about 2 eV either way. Silica's is 9.9 eV against a measured 8.9 (Afanas'ev and Stesmans, 2000)."], "against_photoemission": "This very pair wasn't compared. In the check's HfO₂ on InGaAs₂, the insulator's conduction edge over the channel's valence edge is within 0.1 eV of one group's measured value, and the barrier for holes is 0.55 eV above what follows from that group's gap of the insulator. This design may miss by another amount.", "this_stack": {"electron_barrier_ev": 1.849, "hole_barrier_ev": 2.758, "r2scan_gap_at_one_k_point_ev": 1.373}, "mean_of_all_stacks": {"electron_barrier_ev": 1.813, "hole_barrier_ev": 2.796, "percent_with_a_gap": 100.0}, "partly_crystallised": false, "strongest_bragg_peak_of_the_cations": 0.23, "mean_atom_of_the_channel_faces": {"bonds_to_insulator_anions": 2.188, "bonds_to_insulator_cations": 0.312, "bonds_along_the_face": 0.0, "share_with_under_four_bonds": 0.0}, "largest_force_left_ev_angstrom": 0.152, "quench_ps": 13.8, "structure_from_learned_potential": {"lattice_angstrom": [[11.782, 0.0, 0.0], [0.0, 11.782, 0.0], [0.0, 0.0, 30.43]], "sites_fractional": [["Ga", 0.9636, 0.9648, 0.4838], ["In", 0.2682, 0.2442, 0.4893], ["Ga", 0.053, 0.5198, 0.493], ["In", 0.2449, 0.7473, 0.4804], ["Ga", 0.495, 0.9949, 0.4668], ["In", 0.7088, 0.2189, 0.4837], ["Ga", 0.5225, 0.5398, 0.4811], ["In", 0.7514, 0.7278, 0.4776], ["As", 0.1288, 0.3741, 0.4407], ["As", 0.384, 0.1349, 0.4286], ["As", 0.1053, 0.8726, 0.4355], ["As", 0.3896, 0.6368, 0.4318], ["As", 0.6143, 0.3815, 0.4377], ["As", 0.8807, 0.126, 0.4414], ["As", 0.6245, 0.8657, 0.4305], ["As", 0.9042, 0.6113, 0.438], ["Ga", 0.0038, 0.2552, 0.3903], ["In", 0.2454, 0.9999, 0.3879], ["Ga", 0.998, 0.7462, 0.3868], ["In", 0.2524, 0.5001, 0.3879], ["Ga", 0.5037, 0.2578, 0.3853], ["In", 0.7546, 0.0036, 0.3867], ["Ga", 0.5022, 0.7541, 0.3835], ["In", 0.7559, 0.4999, 0.3885], ["As", 0.1151, 0.125, 0.3388], ["As", 0.385, 0.375, 0.3388], ["As", 0.1151, 0.625, 0.3388], ["As", 0.385, 0.875, 0.3388], ["As", 0.6151, 0.125, 0.3388], ["As", 0.885, 0.375, 0.3388], ["As", 0.6151, 0.625, 0.3388], ["As", 0.885, 0.875, 0.3388], ["Ga", 0.0, 0.0, 0.2904], ["In", 0.25, 0.25, 0.2904], ["Ga", 0.0, 0.5, 0.2904], ["In", 0.25, 0.75, 0.2904], ["Ga", 0.5, 0.0, 0.2904], ["In", 0.75, 0.25, 0.2904], ["Ga", 0.5, 0.5, 0.2904], ["In", 0.75, 0.75, 0.2904], ["As", 0.1151, 0.375, 0.242], ["As", 0.385, 0.125, 0.242], ["As", 0.1151, 0.875, 0.242], ["As", 0.385, 0.625, 0.242], ["As", 0.6151, 0.375, 0.242], ["As", 0.885, 0.125, 0.242], ["As", 0.6151, 0.875, 0.242], ["As", 0.885, 0.625, 0.242], ["Ga", 0.0, 0.25, 0.1936], ["In", 0.25, 0.0, 0.1936], ["Ga", 0.0, 0.75, 0.1936], ["In", 0.25, 0.5, 0.1936], ["Ga", 0.5, 0.25, 0.1936], ["In", 0.75, 0.0, 0.1936], ["Ga", 0.5, 0.75, 0.1936], ["In", 0.75, 0.5, 0.1936], ["As", 0.1151, 0.125, 0.1452], ["As", 0.385, 0.375, 0.1452], ["As", 0.1151, 0.625, 0.1452], ["As", 0.385, 0.875, 0.1452], ["As", 0.6151, 0.125, 0.1452], ["As", 0.885, 0.375, 0.1452], ["As", 0.6151, 0.625, 0.1452], ["As", 0.885, 0.875, 0.1452], ["Ga", 0.9977, 0.0061, 0.0938], ["In", 0.245, 0.2513, 0.0944], ["Ga", 0.9923, 0.504, 0.0975], ["In", 0.2454, 0.7559, 0.0976], ["Ga", 0.5003, 0.0056, 0.0965], ["In", 0.7565, 0.2395, 0.0926], ["Ga", 0.4976, 0.5016, 0.0983], ["In", 0.7423, 0.76, 0.0967], ["As", 0.1071, 0.3849, 0.0484], ["As", 0.3862, 0.1306, 0.0453], ["As", 0.131, 0.8923, 0.0459], ["As", 0.373, 0.6196, 0.0521], ["As", 0.6067, 0.3794, 0.0476], ["As", 0.8999, 0.1299, 0.0395], ["As", 0.6181, 0.892, 0.0467], ["As", 0.8783, 0.6331, 0.0505], ["Ga", 0.0089, 0.3068, 0.9834], ["In", 0.2936, 0.9864, 0.99], ["Ga", 0.0233, 0.7447, 0.0097], ["In", 0.2263, 0.5193, 0.9981], ["Ga", 0.4571, 0.2962, 1.0], ["In", 0.75, 0.0195, 0.9915], ["Ga", 0.4857, 0.7571, 0.0134], ["In", 0.7584, 0.4887, 0.0014], ["O", 0.1635, 0.1747, 0.7475], ["O", 0.3848, 0.1841, 0.8633], ["O", 0.6886, 0.2, 0.7992], ["Hf", 0.9846, 0.3189, 0.7693], ["Hf", 0.0971, 0.0134, 0.7925], ["O", 0.5286, 0.6169, 0.6158], ["Hf", 0.5223, 0.1505, 0.8231], ["Hf", 0.9048, 0.5454, 0.5976], ["O", 0.94, 0.9553, 0.8209], ["Hf", 0.1766, 0.6815, 0.588], ["O", 0.0615, 0.5724, 0.6287], ["Ti", 0.3745, 0.8944, 0.5522], ["O", 0.1221, 0.3894, 0.8021], ["O", 0.6288, 0.0335, 0.597], ["Hf", 0.0985, 0.2045, 0.6824], ["Ti", 0.1122, 0.0908, 0.5529], ["O", 0.8821, 0.9309, 0.6124], ["O", 0.7926, 0.0287, 0.7658], ["Ti", 0.4958, 0.3155, 0.6548], ["O", 0.1213, 0.8484, 0.7817], ["O", 0.5831, 0.0936, 0.502], ["O", 0.5464, 0.6896, 0.9647], ["O", 0.48, 0.453, 0.6909], ["Hf", 0.0188, 0.2297, 0.8839], ["O", 0.9044, 0.3795, 0.6128], ["O", 0.1992, 0.3711, 0.5419], ["O", 0.6152, 0.7739, 0.8832], ["O", 0.7263, 0.5216, 0.8369], ["Ti", 0.778, 0.0502, 0.6201], ["Ti", 0.8089, 0.5546, 0.7866], ["Ti", 0.743, 0.8665, 0.7819], ["O", 0.5993, 0.8518, 0.7668], ["O", 0.3927, 0.0519, 0.555], ["O", 0.1007, 0.6374, 0.9725], ["Hf", 0.808, 0.0977, 0.8321], ["Ti", 0.0692, 0.5196, 0.8365], ["O", 0.7668, 0.0507, 0.678], ["O", 0.1426, 0.6302, 0.5181], ["O", 0.9128, 0.2679, 0.9357], ["O", 0.9844, 0.3972, 0.8692], ["O", 0.0052, 0.9811, 0.7346], ["O", 0.0249, 0.7825, 0.5879], ["Ti", 0.8808, 0.8225, 0.5652], ["O", 0.5489, 0.8293, 0.6633], ["Ti", 0.8787, 0.0632, 0.7192], ["Hf", 0.9756, 0.9231, 0.8832], ["O", 0.6674, 0.2688, 0.5492], ["O", 0.838, 0.3957, 0.7797], ["O", 0.7415, 0.5859, 0.7332], ["O", 0.9927, 0.4704, 0.546], ["O", 0.7089, 0.8114, 0.5885], ["O", 0.351, 0.4685, 0.7746], ["O", 0.4378, 0.2478, 0.7055], ["Ti", 0.7534, 0.327, 0.598], ["O", 0.1775, 0.9773, 0.5983], ["O", 0.0187, 0.0752, 0.6531], ["O", 0.3224, 0.8654, 0.88], ["Hf", 0.6619, 0.6391, 0.5805], ["Ti", 0.6878, 0.3494, 0.8218], ["O", 0.9408, 0.208, 0.7193], ["Hf", 0.2354, 0.7205, 0.8621], ["Ti", 0.0477, 0.9314, 0.6271], ["Hf", 0.2988, 0.2692, 0.9218], ["O", 0.4776, 0.2632, 0.9403], ["O", 0.0516, 0.3986, 0.7142], ["Ti", 0.4619, 0.3812, 0.7464], ["O", 0.6284, 0.6278, 0.5129], ["Hf", 0.4571, 0.7762, 0.921], ["O", 0.0991, 0.7993, 0.8932], ["O", 0.7378, 0.4832, 0.5797], ["O", 0.9164, 0.0869, 0.8878], ["O", 0.1943, 0.6038, 0.8129], ["O", 0.4735, 0.987, 0.8397], ["Hf", 0.4411, 0.9037, 0.7826], ["Ti", 0.6421, 0.9452, 0.8943], ["O", 0.1162, 0.3178, 0.635], ["O", 0.2254, 0.177, 0.5852], ["O", 0.3967, 0.9326, 0.6219], ["O", 0.7717, 0.7181, 0.8057], ["O", 0.6467, 0.3117, 0.6402], ["O", 0.1465, 0.6598, 0.7282], ["Ti", 0.3436, 0.4205, 0.5598], ["O", 0.8682, 0.5826, 0.9086], ["Hf", 0.2978, 0.029, 0.8687], ["Hf", 0.2759, 0.327, 0.8241], ["O", 0.2544, 0.7958, 0.5479], ["O", 0.5194, 0.942, 0.9267], ["Ti", 0.1002, 0.5334, 0.6894], ["O", 0.1255, 0.0021, 0.8597], ["Hf", 0.2968, 0.628, 0.7577], ["O", 0.6493, 0.1088, 0.875], ["O", 0.8441, 0.8151, 0.7287], ["O", 0.9583, 0.5818, 0.8027], ["Ti", 0.3134, 0.0869, 0.6164], ["Ti", 0.5747, 0.8854, 0.6087], ["Hf", 0.0291, 0.7966, 0.7312], ["O", 0.4209, 0.4035, 0.6141], ["O", 0.9554, 0.6373, 0.7031], ["O", 0.4489, 0.1813, 0.6215], ["O", 0.3963, 0.6858, 0.7051], ["O", 0.8487, 0.8635, 0.5066], ["O", 0.2488, 0.5092, 0.686], ["O", 0.1728, 0.0968, 0.5007], ["O", 0.3704, 0.8308, 0.9778], ["O", 0.5933, 0.3968, 0.7715], ["O", 0.0006, 0.9794, 0.5424], ["Ti", 0.394, 0.8285, 0.6732], ["Ti", 0.8122, 0.678, 0.6961], ["O", 0.2794, 0.0238, 0.7946], ["O", 0.1062, 0.5932, 0.8867], ["Ti", 0.0009, 0.6859, 0.9217], ["O", 0.2815, 0.0845, 0.9318], ["O", 0.3875, 0.8986, 0.4919], ["O", 0.3511, 0.6553, 0.898], ["O", 0.4894, 0.0688, 0.7633], ["Hf", 0.7539, 0.6811, 0.8703], ["O", 0.7904, 0.6391, 0.6376], ["O", 0.5052, 0.8172, 0.562], ["O", 0.9659, 0.184, 0.8118], ["O", 0.9547, 0.8003, 0.9588], ["O", 0.353, 0.7554, 0.7969], ["O", 0.0848, 0.8452, 0.6724], ["O", 0.2787, 0.5457, 0.5925], ["O", 0.1245, 0.2697, 0.9394], ["O", 0.2576, 0.1211, 0.6736], ["O", 0.2958, 0.7293, 0.6345], ["O", 0.7842, 0.294, 0.8687], ["Hf", 0.6421, 0.2547, 0.9179], ["O", 0.6804, 0.1663, 0.9677], ["O", 0.1797, 0.2157, 0.8586], ["O", 0.7255, 0.9391, 0.8356], ["O", 0.3931, 0.2528, 0.7834], ["O", 0.7099, 0.4141, 0.936], ["O", 0.8211, 0.1796, 0.5997], ["O", 0.4106, 0.2794, 0.5337], ["Hf", 0.3863, 0.5683, 0.6481], ["Hf", 0.3376, 0.1197, 0.7367], ["Ti", 0.0668, 0.3418, 0.5791], ["O", 0.017, 0.2189, 0.553], ["O", 0.8883, 0.7762, 0.8789], ["O", 0.5652, 0.3143, 0.854], ["O", 0.92, 0.4457, 0.9729], ["O", 0.3031, 0.3988, 0.8791], ["O", 0.321, 0.3689, 0.9781], ["Hf", 0.5208, 0.1671, 0.5589], ["O", 0.8466, 0.6702, 0.5532], ["Ti", 0.8609, 0.4149, 0.9152], ["O", 0.7628, 0.9417, 0.9296], ["O", 0.4151, 0.5042, 0.5214], ["O", 0.3633, 0.9303, 0.7182]]}, "structure_after_r2scan": {"lattice_angstrom": [[11.782, 0.0, 0.0], [0.0, 11.782, 0.0], [0.0, 0.0, 30.43]], "sites_fractional": [["Ga", 0.9617, 0.9604, 0.488], ["In", 0.2684, 0.2421, 0.4903], ["Ga", 0.0473, 0.5118, 0.4952], ["In", 0.24, 0.7366, 0.4829], ["Ga", 0.4917, 0.9892, 0.4687], ["In", 0.7039, 0.2122, 0.4859], ["Ga", 0.5161, 0.5317, 0.482], ["In", 0.7467, 0.7226, 0.4795], ["As", 0.1261, 0.3698, 0.4424], ["As", 0.3826, 0.131, 0.4297], ["As", 0.1035, 0.8686, 0.4384], ["As", 0.3873, 0.634, 0.4329], ["As", 0.6107, 0.375, 0.4388], ["As", 0.879, 0.1218, 0.4443], ["As", 0.6222, 0.8619, 0.4321], ["As", 0.9018, 0.6086, 0.4394], ["Ga", 0.0023, 0.2528, 0.3906], ["In", 0.2423, 0.9958, 0.3888], ["Ga", 0.9963, 0.7449, 0.3878], ["In", 0.2497, 0.4972, 0.3887], ["Ga", 0.501, 0.2542, 0.3855], ["In", 0.7533, 0.0017, 0.388], ["Ga", 0.5003, 0.7516, 0.384], ["In", 0.7528, 0.4964, 0.3895], ["As", 0.1151, 0.125, 0.3388], ["As", 0.385, 0.375, 0.3388], ["As", 0.1151, 0.625, 0.3388], ["As", 0.385, 0.875, 0.3388], ["As", 0.6151, 0.125, 0.3388], ["As", 0.885, 0.375, 0.3388], ["As", 0.6151, 0.625, 0.3388], ["As", 0.885, 0.875, 0.3388], ["Ga", 0.0, 0.0, 0.2904], ["In", 0.25, 0.25, 0.2904], ["Ga", 0.0, 0.5, 0.2904], ["In", 0.25, 0.75, 0.2904], ["Ga", 0.5, 0.0, 0.2904], ["In", 0.75, 0.25, 0.2904], ["Ga", 0.5, 0.5, 0.2904], ["In", 0.75, 0.75, 0.2904], ["As", 0.1151, 0.375, 0.242], ["As", 0.385, 0.125, 0.242], ["As", 0.1151, 0.875, 0.242], ["As", 0.385, 0.625, 0.242], ["As", 0.6151, 0.375, 0.242], ["As", 0.885, 0.125, 0.242], ["As", 0.6151, 0.875, 0.242], ["As", 0.885, 0.625, 0.242], ["Ga", 0.0, 0.25, 0.1936], ["In", 0.25, 0.0, 0.1936], ["Ga", 0.0, 0.75, 0.1936], ["In", 0.25, 0.5, 0.1936], ["Ga", 0.5, 0.25, 0.1936], ["In", 0.75, 0.0, 0.1936], ["Ga", 0.5, 0.75, 0.1936], ["In", 0.75, 0.5, 0.1936], ["As", 0.1151, 0.125, 0.1452], ["As", 0.385, 0.375, 0.1452], ["As", 0.1151, 0.625, 0.1452], ["As", 0.385, 0.875, 0.1452], ["As", 0.6151, 0.125, 0.1452], ["As", 0.885, 0.375, 0.1452], ["As", 0.6151, 0.625, 0.1452], ["As", 0.885, 0.875, 0.1452], ["Ga", 0.001, 0.0038, 0.0941], ["In", 0.2477, 0.2492, 0.095], ["Ga", 0.9928, 0.5037, 0.0964], ["In", 0.2478, 0.753, 0.0976], ["Ga", 0.5025, 0.0027, 0.0965], ["In", 0.7569, 0.2401, 0.0922], ["Ga", 0.5, 0.4994, 0.0981], ["In", 0.7462, 0.7555, 0.0959], ["As", 0.1077, 0.3787, 0.05], ["As", 0.3881, 0.1254, 0.047], ["As", 0.133, 0.8889, 0.046], ["As", 0.3742, 0.6148, 0.0522], ["As", 0.6127, 0.3799, 0.0475], ["As", 0.9018, 0.1258, 0.0402], ["As", 0.6186, 0.886, 0.0464], ["As", 0.8797, 0.6306, 0.047], ["Ga", 0.0115, 0.2855, 0.9869], ["In", 0.2996, 0.9753, 0.9921], ["Ga", 0.0278, 0.7427, 0.0077], ["In", 0.2284, 0.5098, 0.9994], ["Ga", 0.4635, 0.2893, 0.0033], ["In", 0.7534, 0.0094, 0.992], ["Ga", 0.4882, 0.7495, 0.0128], ["In", 0.7642, 0.4815, 0.9975], ["O", 0.1778, 0.2063, 0.7387], ["O", 0.4, 0.1676, 0.8661], ["O", 0.6935, 0.1777, 0.8007], ["Hf", 0.0254, 0.2889, 0.7666], ["Hf", 0.0858, 0.9815, 0.8033], ["O", 0.5253, 0.6051, 0.6172], ["Hf", 0.5316, 0.1266, 0.825], ["Hf", 0.9006, 0.5358, 0.5996], ["O", 0.934, 0.9279, 0.8288], ["Hf", 0.1769, 0.6643, 0.5907], ["O", 0.0608, 0.5611, 0.6293], ["Ti", 0.371, 0.8837, 0.554], ["O", 0.1448, 0.3639, 0.8073], ["O", 0.6291, 0.0208, 0.6014], ["Hf", 0.1221, 0.1773, 0.6737], ["Ti", 0.1141, 0.084, 0.5594], ["O", 0.8802, 0.913, 0.614], ["O", 0.821, 0.0191, 0.7664], ["Ti", 0.499, 0.3015, 0.658], ["O", 0.1201, 0.8198, 0.7911], ["O", 0.5794, 0.0843, 0.5052], ["O", 0.5466, 0.6778, 0.9647], ["O", 0.4868, 0.437, 0.6935], ["Hf", 0.0365, 0.1985, 0.8874], ["O", 0.9012, 0.3715, 0.616], ["O", 0.1998, 0.3543, 0.5479], ["O", 0.6236, 0.7551, 0.8828], ["O", 0.741, 0.4975, 0.8338], ["Ti", 0.7809, 0.0373, 0.6222], ["Ti", 0.8355, 0.5104, 0.7853], ["Ti", 0.7596, 0.8515, 0.7833], ["O", 0.6146, 0.8317, 0.7663], ["O", 0.3879, 0.0437, 0.5607], ["O", 0.0991, 0.6283, 0.9729], ["Hf", 0.8196, 0.0832, 0.8331], ["Ti", 0.0826, 0.4931, 0.8392], ["O", 0.7796, 0.0398, 0.6801], ["O", 0.1421, 0.6166, 0.521], ["O", 0.9232, 0.2455, 0.9366], ["O", 0.0022, 0.3686, 0.8726], ["O", 0.0308, 0.9674, 0.7388], ["O", 0.0218, 0.7667, 0.5873], ["Ti", 0.8732, 0.8053, 0.5676], ["O", 0.5531, 0.8152, 0.6653], ["Ti", 0.9018, 0.0483, 0.7177], ["Hf", 0.9651, 0.9037, 0.8956], ["O", 0.6643, 0.2599, 0.552], ["O", 0.8647, 0.36, 0.782], ["O", 0.7663, 0.5639, 0.7347], ["O", 0.9893, 0.4595, 0.5482], ["O", 0.7058, 0.7964, 0.5897], ["O", 0.37, 0.4511, 0.78], ["O", 0.4408, 0.2333, 0.7083], ["Ti", 0.7532, 0.3142, 0.6008], ["O", 0.1831, 0.9574, 0.5978], ["O", 0.0195, 0.0494, 0.6535], ["O", 0.3159, 0.857, 0.8812], ["Hf", 0.6568, 0.6259, 0.5808], ["Ti", 0.696, 0.3281, 0.822], ["O", 0.9662, 0.1903, 0.7157], ["Hf", 0.2394, 0.7111, 0.858], ["Ti", 0.0507, 0.9093, 0.6253], ["Hf", 0.3067, 0.2548, 0.9269], ["O", 0.4842, 0.2521, 0.9443], ["O", 0.0426, 0.4243, 0.7258], ["Ti", 0.4739, 0.3634, 0.749], ["O", 0.6233, 0.6182, 0.5142], ["Hf", 0.461, 0.7631, 0.9196], ["O", 0.0936, 0.7788, 0.8867], ["O", 0.7327, 0.4719, 0.584], ["O", 0.9135, 0.0715, 0.8906], ["O", 0.2028, 0.58, 0.8133], ["O", 0.4731, 0.964, 0.8397], ["Hf", 0.4594, 0.8773, 0.7822], ["Ti", 0.6532, 0.9265, 0.8945], ["O", 0.1085, 0.3262, 0.6435], ["O", 0.2066, 0.1607, 0.607], ["O", 0.3984, 0.9142, 0.6252], ["O", 0.7833, 0.7115, 0.8078], ["O", 0.65, 0.2944, 0.644], ["O", 0.1592, 0.6546, 0.7295], ["Ti", 0.3439, 0.4078, 0.5627], ["O", 0.8799, 0.5572, 0.9081], ["Hf", 0.2973, 0.0221, 0.8705], ["Hf", 0.3009, 0.3142, 0.83], ["O", 0.2606, 0.775, 0.5507], ["O", 0.5322, 0.9255, 0.9272], ["Ti", 0.1052, 0.5275, 0.6915], ["O", 0.1167, 0.0023, 0.8717], ["Hf", 0.3047, 0.6044, 0.7585], ["O", 0.6516, 0.092, 0.8786], ["O", 0.8576, 0.8074, 0.7303], ["O", 0.9691, 0.5613, 0.8091], ["Ti", 0.324, 0.065, 0.6214], ["Ti", 0.5732, 0.8727, 0.611], ["Hf", 0.0427, 0.7855, 0.7328], ["O", 0.4226, 0.3879, 0.6169], ["O", 0.9683, 0.6361, 0.7035], ["O", 0.4498, 0.1662, 0.6252], ["O", 0.4099, 0.6651, 0.7073], ["O", 0.8492, 0.8551, 0.5102], ["O", 0.2578, 0.4961, 0.6942], ["O", 0.1833, 0.0972, 0.5096], ["O", 0.3748, 0.8214, 0.9771], ["O", 0.6098, 0.3779, 0.771], ["O", 0.003, 0.9795, 0.5459], ["Ti", 0.3972, 0.8058, 0.6764], ["Ti", 0.8223, 0.6683, 0.6988], ["O", 0.2596, 0.0319, 0.7983], ["O", 0.1169, 0.5733, 0.8887], ["Ti", 0.0098, 0.6659, 0.9187], ["O", 0.2964, 0.0718, 0.9347], ["O", 0.3825, 0.8961, 0.4944], ["O", 0.356, 0.6464, 0.8946], ["O", 0.4871, 0.0465, 0.7649], ["Hf", 0.7591, 0.6559, 0.8683], ["O", 0.7966, 0.6336, 0.6406], ["O", 0.5036, 0.8105, 0.5625], ["O", 0.99, 0.1568, 0.8137], ["O", 0.978, 0.8066, 0.9557], ["O", 0.3586, 0.7365, 0.798], ["O", 0.0906, 0.8297, 0.6717], ["O", 0.2771, 0.5279, 0.5968], ["O", 0.1325, 0.2452, 0.9458], ["O", 0.2732, 0.08, 0.6802], ["O", 0.295, 0.7098, 0.6388], ["O", 0.7914, 0.2752, 0.8698], ["Hf", 0.6452, 0.2405, 0.919], ["O", 0.6855, 0.1566, 0.97], ["O", 0.2023, 0.2033, 0.8665], ["O", 0.7214, 0.9354, 0.8336], ["O", 0.4109, 0.2362, 0.7869], ["O", 0.7184, 0.3973, 0.9358], ["O", 0.8214, 0.1675, 0.6009], ["O", 0.4085, 0.2665, 0.5377], ["Hf", 0.3882, 0.5503, 0.6511], ["Hf", 0.3376, 0.109, 0.7422], ["Ti", 0.065, 0.3398, 0.585], ["O", 0.0202, 0.2131, 0.5614], ["O", 0.8833, 0.7541, 0.8853], ["O", 0.5732, 0.2983, 0.8546], ["O", 0.9238, 0.4218, 0.9748], ["O", 0.321, 0.386, 0.8853], ["O", 0.3256, 0.3584, 0.9828], ["Hf", 0.5207, 0.1565, 0.562], ["O", 0.839, 0.6544, 0.5539], ["Ti", 0.8733, 0.3879, 0.9147], ["O", 0.7768, 0.9265, 0.9303], ["O", 0.4108, 0.4924, 0.5228], ["O", 0.3673, 0.8967, 0.7234]]}, "definitions": "The barrier for holes is the channel's valence edge less the insulator's, and that for electrons is the insulator's conduction edge less the channel's. By our own rule, the glass's valence edge passes over one filled level for every 20 anions, which in oxides usually puts it 0.2 to 0.7 eV under the highest, and with nitrogen can put it further. Its conduction edge passes over up to as many empty levels that are spread over fewer than ten atoms.", "run_times": ["r²SCAN and HSE06 on the channel's crystal in our DFT code (8 atoms): 279 s on 16 vCPUs (AMD EPYC).", "melt, quench and vibrations of the glass with PET-MAD, 6 runs (102 atoms): 2,140 to 2,190 s each on 4 vCPUs (AMD EPYC).", "r²SCAN relaxation of the glass in our DFT code, 6 runs (102 atoms): 198 to 529 s each on 16 vCPUs (AMD EPYC, Intel Xeon).", "levels of the glass in our DFT code, once with HSE06 and twice with dielectric-dependent PBE0, 6 runs (102 atoms): 435 to 1,007 s each on 16 vCPUs (AMD EPYC, Intel Xeon).", "melt and quench of the insulator on the channel with PET-MAD, 10 runs (238 atoms): 648 to 1,437 s each on 16 vCPUs (AMD EPYC, Intel Xeon).", "r²SCAN relaxation of the stack in our DFT code, 10 runs (238 atoms): 270 to 818 s each on 16 vCPUs (AMD EPYC, Intel Xeon)."]}